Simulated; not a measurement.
{"formula": "C5H4BrCl2CuN", "space_group": "C2/c", "property": "band gap", "method": {"name": "HSE06, without phonons or spin–orbit coupling", "program": "dft", "known_error": "In our tests on 44 magnetic insulators of 3d metals, HSE06 missed the measured gap, mostly an edge of absorption, by 0.7 eV on average, and was usually too wide."}, "notes": ["Excitations within a partly filled d shell can absorb light far below this gap.", "Coordinates of k are in the reciprocal axes of the conventional cell.", "The remaining notes are on the crystal's structure and ground state.", "r²SCAN binds monovalent Cu in halides too weakly against divalent Cu and the metal, by 0.3 to 0.5 eV for each Cu atom in our tests against measurement. So it makes the real CuCl, CuBr and CuI unstable, and halides with less Cu too stable.", "r²SCAN+rVV10 can choose the wrong magnetic order, or give one to a crystal that really has none."], "structure": {"cell": {"a": 15.615, "b": 9.003, "c": 11.999, "beta": 102.51}, "sites": [["N", "8f", 0.1045, 0.248, 0.0682], ["H", "8f", -0.0033, 0.2037, 0.9403], ["H", "8f", 0.0676, -0.01, 0.8618], ["H", "8f", 0.2238, 0.0722, 0.4523], ["H", "8f", 0.199, 0.4216, 0.8817], ["Cu", "8f", 0.0438, 0.4149, 0.1303], ["C", "8f", 0.0632, 0.1691, 0.9772], ["C", "8f", 0.1033, 0.0521, 0.9344], ["C", "8f", 0.1866, 0.2117, 0.1174], ["C", "8f", 0.1896, 0.0169, 0.985], ["C", "8f", 0.2331, 0.0994, 0.0779], ["Br", "8f", 0.2398, 0.3204, 0.2485], ["Cl", "4e", 0, 0.2432, 0.25], ["Cl", "4e", 0, 0.5867, 0.25], ["Cl", "8f", 0.1006, 0.413, 0.528]], "relaxed_in": "r²SCAN+rVV10", "starting_structure": "a measured one from the Crystallography Open Database"}, "values": {"band_gap_eV": 3.11, "gap_type": "indirect, but nearly direct", "valence_top_at": "Γ", "conduction_bottom_at": "zone-boundary point k = (0.5, 0.5, −0.5)", "least_direct_gap_eV": 3.12, "least_direct_gap_at": "Γ", "sizes_of_the_largest_moments_within_atomic_spheres_μB": {"Cu": 0.68}}, "ground_state": {"method": "r²SCAN+rVV10", "program": "dft", "energy_above_hull_meV_per_atom": 272, "band_gap_eV": 1.31, "magnetic_order": "antiferromagnetic"}, "run_times": {"this_property": ["HSE06 single point with band energies (56 atoms, 9 k-points, bands at 9 k-points, spin-polarised): 97 s on 32 vCPUs (AMD EPYC)."]}}